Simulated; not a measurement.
{"formula": "La2PdSb2", "space_group": "P6_3mc", "property": "Bader charges", "method": {"name": "r²SCAN+rVV10, with Bader's analysis of the density", "program": "our DFT code", "known_error": "In our tests on over 100 crystals, our DFT code's and VASP's mean charges of an element differed by 0.01 e in the median, and by about 0.3 e at most, in perchlorates, where our DFT code's match a calculation with all the electrons."}, "notes": ["Sites are numbered by element in the order of the structure's list, and are given only where an element's atoms differ by 0.05 e or more.", "A Bader charge is not an oxidation state: in a salt it's usually smaller, and in an alloy it also counts how the atoms share the space.", "Our own script averages the atoms' charges, and gives any maximum of the density on a bond between two like atoms of a non-metal or metalloid to those atoms.", "Electrons between the atoms, as in an electride, count as an atom's unless the density has a maximum there.", "The values leave out spin–orbit coupling."], "caution": "The crystal's structure or ground state is in some doubt; see the notes after the results.", "structure": {"cell": {"a": 4.62, "c": 15.713}, "sites": [["La", "2b", "1/3", "2/3", 0], ["La", "2b", "1/3", "2/3", 0.2598], ["Pd", "2a", 0, 0, 0.1252], ["Sb", "2a", 0, 0, 0.3805], ["Sb", "2b", "1/3", "2/3", 0.632]], "relaxed_in": "r²SCAN+rVV10", "starting_structure": "a calculated one, made by putting other elements into a structure from the Materials Project or the Crystallography Open Database and relaxing it with the learned potential PET-OMat"}, "values": {"mean_charges_e": {"La": 1.6, "Pd": -0.82, "Sb": -1.2}, "charges_of_unlike_sites_e": {"Sb1": -1.58, "Sb2": -0.81}, "mean_basin_volumes_Å3": {"La": 23.6, "Pd": 23.1, "Sb": 37.5}}, "ground_state": {"method": "r²SCAN+rVV10", "program": "our DFT code", "energy_above_hull_meV_per_atom": 1, "magnetic_order": "none"}, "notes_on_the_results": {"notes": ["The remaining notes are on the crystal's structure and ground state.", "The ground state's bands, in r²SCAN+rVV10, touch or overlap only slightly, and that functional can close a real gap."]}, "run_times": {"this_property": ["Our DFT code, r²SCAN+rVV10 single point with Bader charges (10 atoms, 484 k-points): 76 s on 4 vCPUs (AMD EPYC)."]}}